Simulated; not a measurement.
{"formula": "Ca2La3Mg2", "space_group": "Cmmm", "property": "electric field gradients and quadrupole couplings", "method": {"name": "r²SCAN", "program": "dft", "known_error": "In our tests on 74 crystals, 83 quadrupole couplings of various elements lay typically 10% from the measured ones, and within 25% four times in five, though small ones can be far off."}, "notes": ["The gradients are for atoms at rest. Vzz is the tensor's principal value of largest size. A coupling is the size of eQVzz/h, for the isotope's tabulated quadrupole moment Q (Stone, IAEA, INDC(NDS)-0833, 2021). A site's number counts its element's sites in the structure's order."], "caution": "Some of these results are doubtful; see the notes after them.", "values": {"sites": {"Ca": {"Vzz_1e21_V_per_m2": -0.36, "asymmetry": 0.65, "isotope": "43Ca", "quadrupole_coupling_size_MHz": 0.354, "highest_NQR_line_MHz": 0.072}, "La1": {"Vzz_1e21_V_per_m2": 2.59, "asymmetry": 0.63, "Vzz_axis": "along b", "isotope": "139La", "quadrupole_coupling_size_MHz": 12.9, "highest_NQR_line_MHz": 2.65}, "La2": {"Vzz_1e21_V_per_m2": -1.66, "asymmetry": 0.78, "Vzz_axis": "along a", "isotope": "139La", "quadrupole_coupling_size_MHz": 8.29, "highest_NQR_line_MHz": 1.66}, "Mg": {"Vzz_1e21_V_per_m2": 0.04}}}, "structure": {"cell": {"a": 3.9, "b": 33.274, "c": 3.808}, "sites": [["Ca", "4i", 0, 0.1999, 0], ["La", "2c", 0.5, 0, 0.5], ["La", "4i", 0, 0.0749, 0], ["Mg", "4j", 0, 0.362, 0.5]], "relaxed_in": "r²SCAN", "starting_structure": "a calculated one from the Alexandria database"}, "ground_state": {"method": "r²SCAN", "program": "dft", "energy_above_hull_meV_per_atom": 70, "magnetic_order": "none"}, "notes_on_the_results": {"notes": ["At Ca and Mg, a coarser mesh of k-points may change the gradient by up to a quarter, or by 0.04 × 10²¹ V/m² where it is small.", "At Mg the asymmetry comes out as 0.83, and 25Mg's coupling and highest NQR line as 0.169 and 0.046 MHz. Only Vzz is given as a value, and it shows only that the gradient is near zero, since in a metal so small a one may be mostly the k-mesh's noise.", "Where the asymmetry is near 1, Vzz's sign and axis say little."]}, "run_times": {"this_property": ["r²SCAN single point with electric field gradients, 2 runs (7 atoms): 11 s (768 k-points) and 18 s (1,638 k-points) on 16 vCPUs (AMD EPYC)."]}}